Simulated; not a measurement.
{"formula": "CdScNpO6", "space_group": "P-31c", "property": "Bader charges", "method": {"name": "r²SCAN, with Bader's analysis of the density", "program": "our DFT code", "known_error": "In our tests on over 100 crystals, our DFT code's and VASP's mean charges of an element differed by 0.01 e in the median, and by about 0.3 e at most, in perchlorates, where our DFT code's match a calculation with all the electrons."}, "notes": ["A Bader charge is not an oxidation state: in a salt it's usually smaller, and in an alloy it also counts how the atoms share the space.", "Our own script averages the atoms' charges, and gives any maximum of the density on a bond between two like atoms of a non-metal or metalloid to those atoms.", "The values leave out spin–orbit coupling.", "The remaining notes are on the crystal's structure and ground state.", "Where empty 5f levels set the gap, that in r²SCAN can be far narrower than a hybrid functional's, and we haven't tested it against measurement.", "With spin–orbit coupling a gap in r²SCAN is usually too narrow, so it needn't be nearer the real one than the gap without."], "structure": {"cell": {"a": 5.508, "c": 9.25}, "sites": [["Cd", "2b", 0, 0, 0], ["Sc", "2c", "1/3", "2/3", 0.25], ["Np", "2d", "2/3", "1/3", 0.25], ["O", "12i", 0.0123, 0.3635, 0.6374]], "relaxed_in": "r²SCAN", "starting_structure": "a calculated one from the Alexandria database"}, "values": {"mean_charges_e": {"Cd": 1.43, "Sc": 2.09, "Np": 2.9, "O": -1.07}, "mean_basin_volumes_Å3": {"Cd": 15.0, "Sc": 8.5, "Np": 13.3, "O": 14.1}}, "ground_state": {"method": "r²SCAN", "program": "our DFT code", "energy_above_hull_meV_per_atom": 77, "magnetic_order": "none"}, "run_times": {"this_property": ["Our DFT code, r²SCAN single point with Bader charges (18 atoms, 196 k-points): 26 s on 4 vCPUs (AMD EPYC)."]}}